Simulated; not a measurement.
{"formula": "Fe6BP", "space_group": "C2", "property": "relaxed structure and formation energy", "method": {"name": "r²SCAN", "program": "dft", "known_error": "On magnetic metals in our tests, it missed measured formation enthalpies by 0.08 eV per atom and volumes by 2% on average. Its competing phases and elements may have used any of our builds. Put on one zero, their energies agreed within 0.13 meV per atom in nine of ten, but about one magnetic run in fifty ended in another state."}, "notes": ["A learned potential took the relaxation's first steps, and DFT finished it. No distortion of lower symmetry was looked for, except any that an order of spins or orbitals brings, so the crystal may be unstable against one.", "The hull is built from a list of measured and predicted phases of these elements, in the same method. Most of those were relaxed by a learned potential and then loosely by DFT, which in a few left the potential's cell as it was.", "In our tests the cohesive energies of 22 transition metals missed by 0.4 eV per atom on average, and a compound carries its elements' errors in proportion.", "The states at the Fermi level are averaged over about 0.1 eV.", "A label such as Fe1 counts that element's sites, in the structure's order.", "Our list of phases has no other structure of this formula, so none was compared.", "The relaxed crystal is itself among the listed phases, one from the Materials Project.", "r²SCAN puts the magnetic metals Cr, Fe and Co too low in energy beside many of their compounds, so one that has been made can seem unstable, most of all where that element is among its competing phases. In our tests, the formation energies of CoSb, Co₂P, Zr₂Co, HfCo₂, FeGe, FeSi and Cr₃Si lay about 0.1 to 0.2 eV per atom above measured ones, but those of Pt's alloys with Cr or Fe (CrPt₃, FePt, FePt₃ and Fe₃Pt) lay about as far below.", "r²SCAN can give a metal moments that are too large, or that the real one lacks, and can choose the wrong order."], "structure": {"cell": {"a": 12.445, "b": 4.327, "c": 8.534, "beta": 132}, "sites": [["Fe", "4c", 0.0229, 0, 0.3802], ["Fe", "4c", 0.082, 0.2512, 0.97], ["Fe", "4c", 0.0955, 0.763, 0.1858], ["Fe", "4c", 0.1345, 0.4933, 0.6509], ["Fe", "4c", 0.1707, 0.7536, 0.9507], ["Fe", "4c", 0.2049, 0.259, 0.3995], ["B", "4c", 0.027, 0.5106, 0.3227], ["P", "4c", 0.2112, 0.9972, 0.7421]], "relaxed_in": "r²SCAN", "before_relaxation": {"source": "a calculated one from the Materials Project", "space_group": "C2", "cell": {"a": 12.287, "b": 4.318, "c": 8.605, "beta": 133.22}, "sites": [["Fe", "4c", 0.0321, 0, 0.3893], ["Fe", "4c", 0.0733, 0.2339, 0.9601], ["Fe", "4c", 0.1009, 0.742, 0.1875], ["Fe", "4c", 0.1336, 0.4747, 0.6599], ["Fe", "4c", 0.1644, 0.738, 0.9443], ["Fe", "4c", 0.2166, 0.2398, 0.3984], ["B", "4c", 0.0429, 0.4995, 0.3382], ["P", "4c", 0.2079, 0.981, 0.7508]]}}, "values": {"formation_energy_eV_per_atom": -0.202, "energy_above_hull_meV_per_atom": 21, "cohesive_energy_eV_per_atom": 4.9, "band_gap_eV": 0.0, "states_at_fermi_level_per_eV_per_atom": 0.53, "unenhanced_sommerfeld_coefficient_mJ_per_K2_per_mol_of_atoms": 1.25, "density_g_per_cm3": 7.33, "volume_Å3_per_atom": 10.67, "magnetic_order": "ferromagnetic", "kind_of_order_is_decided_in_this_method": true, "net_moment_μB_per_formula_unit": 14.47, "dimensions_of_bonding": 3, "is_polar": true, "nearest_neighbours_Å": {"Fe–B": 2.14, "Fe–P": 2.26}, "neighbours": {"Fe1": "2 B at 2.18 and 2.27 Å, 2 P at 2.31 and 2.35 Å and 10 Fe at 2.41 to 2.83 Å", "Fe2": "1 B at 2.19 Å, 1 P at 2.31 Å and 11 Fe at 2.41 to 2.88 Å", "Fe3": "1 B at 2.15 Å, 1 P at 2.35 Å and 12 Fe at 2.37 to 2.82 Å", "Fe4": "2 B at 2.15 and 2.17 Å, 2 P at 2.27 and 2.30 Å and 9 Fe at 2.51 to 2.83 Å", "Fe5": "1 B at 2.22 Å, 2 P at 2.26 and 2.40 Å and 10 Fe at 2.41 to 2.73 Å", "Fe6": "2 B at 2.14 and 2.71 Å, 1 P at 2.30 Å and 10 Fe at 2.43 to 2.88 Å [1 more P at 3.09 Å]", "B": "9 Fe (8 at 2.14 to 2.27 and 1 at 2.71 Å)", "P": "9 Fe at 2.26 to 2.40 Å"}, "lowest_mixture_of_other_formulas": [{"formula": "Fe3P", "space_group": "I-4", "share_of_atoms": 0.5, "formation_energy_eV_per_atom": -0.264, "structure_is_from": "the Materials Project"}, {"formula": "Fe2B", "space_group": "I4/mcm", "share_of_atoms": 0.375, "formation_energy_eV_per_atom": -0.243, "structure_is_from": "the Materials Project"}, {"formula": "Fe", "share_of_atoms": 0.125}], "energy_above_that_mixture_meV_per_atom": 21}, "notes_on_the_results": {"notes": ["The formation energy is relative to ferromagnetic bcc Fe, α-rhombohedral B and black P (measured enthalpies usually start from red P or else from white P, which lies higher)."]}, "run_times": {"relaxation_and_ground_state": ["The learned potential PET-OMat, first guess at the structure, which DFT may not use (16 atoms): 11 s on 4 vCPUs (AMD EPYC).", "r²SCAN single point, 2 runs (16 atoms): 22 s (192 k-points, light settings) and 27 s (72 k-points, spin-polarised) on 4 vCPUs (AMD EPYC).", "r²SCAN single point, 56 runs (spin-polarised): from 13 s (16 atoms, 192 k-points, light settings) to 66 s (32 atoms, 96 k-points, light settings) on 16 vCPUs, summing to 22 min.", "r²SCAN relaxation, 3 runs (spin-polarised): from 56 s (16 atoms, 270 k-points, 7 steps) to 1.8 min (32 atoms, 108 k-points, 10 steps) on 16 vCPUs (AMD EPYC), summing to 3.7 min.", "r²SCAN single point with band energies, 2 runs (16 atoms, 576 k-points, bands at 181 k-points, spin-polarised): 78 to 79 s each on 16 vCPUs (AMD EPYC).", "Together these used 7.6 vCPU-hours."]}}